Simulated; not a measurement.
{"series": "Responses to fields and strains: Hf0.5Zr0.5O2 with 2n Al on cation sites, n Ge on cation sites and n anion vacancies, in a cell of 32 formula units, stress-free", "what_changes": "the number n", "about": "These values are gathered from the members' own records, and the series may have further members that aren't given here. A pair of members is compared in the methods that have both. The methods disagree on it if two put it in opposite orders, each by more than any stated margin, and it's otherwise too close to tell if one is within that margin. Signs are counted likewise. A percentage is null where the mean size is within the margin. Agreement between methods doesn't show that they're right.", "quantities": [{"quantity": "the polar phase's mean static permittivity", "methods_and_checks": ["DFT, for one domain at 0 K, from structures that the learned potential PET-MAD proposed. Each functional has its own relaxations. Against measurements, the static permittivity of stress-free cells in r²SCAN+rVV10 had errors of −31 to +145% (8 values) in HfO2 and its alloys and −11 to +27% (6 values) in ZrO2 and its alloys."], "members": [{"member": "n = 0 (Hf16Zr16O64)", "r²SCAN+rVV10": 22.9, "r²SCAN": 23.6, "PBEsol": 24.2, "LDA": 22.7, "HSE06": 22.7}, {"member": "n = 1 (Zr15Hf14Al2GeO63)", "note": "In HSE06 the polar cell lies 25% of the way from the pure phase to the tetragonal phase, so its piezoelectric constants can be far from an undistorted one's.", "r²SCAN+rVV10": 27.2, "r²SCAN": 27.7, "PBEsol": 28.2, "LDA": 26.3, "HSE06": 26.8}, {"member": "n = 2 (Hf13Zr13Al4Ge2O62)", "note": "In r²SCAN+rVV10 and PBEsol the polar cell lies 25% of the way from the pure phase to the monoclinic phase, so its piezoelectric constants can be far from an undistorted one's. In LDA the polar cell would deform if it were wholly free, so its permittivity is only that of a held cell.", "r²SCAN+rVV10": 22.9, "PBEsol": 24.0}]}, {"quantity": "the polar phase's e33, in C/m²", "methods_and_checks": ["DFT, for one domain at 0 K, from structures that the learned potential PET-MAD proposed. Each functional has its own relaxations. Signs are for an axis along the polarisation, as counted from the fluorite structure. This quantity wasn't checked against measurements in HfO2 or ZrO2."], "members": [{"member": "n = 0 (Hf16Zr16O64)", "r²SCAN+rVV10": -1.52, "r²SCAN": -1.37, "PBEsol": -1.44, "LDA": -1.61, "HSE06": -1.35}, {"member": "n = 1 (Zr15Hf14Al2GeO63)", "note": "In HSE06 the polar cell lies 25% of the way from the pure phase to the tetragonal phase, so its piezoelectric constants can be far from an undistorted one's.", "r²SCAN+rVV10": -1.67, "r²SCAN": -1.5, "PBEsol": -1.49, "LDA": -1.34, "HSE06": -1.52}, {"member": "n = 2 (Hf13Zr13Al4Ge2O62)", "note": "In r²SCAN+rVV10 and PBEsol the polar cell lies 25% of the way from the pure phase to the monoclinic phase, so its piezoelectric constants can be far from an undistorted one's. In LDA the polar cell would deform if it were wholly free.", "PBEsol": -1.6}]}, {"quantity": "the polar phase's d33 with its plane clamped, in pm/V", "methods_and_checks": ["DFT, for one domain at 0 K, from structures that the learned potential PET-MAD proposed. Each functional has its own relaxations. Signs are for an axis along the polarisation, as counted from the fluorite structure. This quantity wasn't checked against measurements in HfO2 or ZrO2."], "members": [{"member": "n = 0 (Hf16Zr16O64)", "r²SCAN+rVV10": -3.88, "r²SCAN": -3.48, "PBEsol": -3.82, "LDA": -4.16, "HSE06": -3.32}, {"member": "n = 1 (Zr15Hf14Al2GeO63)", "note": "In HSE06 the polar cell lies 25% of the way from the pure phase to the tetragonal phase, so its piezoelectric constants can be far from an undistorted one's. The polar phase's softest strain has a modulus of 40 GPa in r²SCAN+rVV10, 40 GPa in r²SCAN, 40 GPa in PBEsol, 59 GPa in LDA and 35 GPa in HSE06, so the constants d that involve it are uncertain.", "r²SCAN+rVV10": -4.8, "r²SCAN": -3.88, "PBEsol": -4.45, "LDA": -3.44, "HSE06": -3.86}, {"member": "n = 2 (Hf13Zr13Al4Ge2O62)", "note": "In r²SCAN+rVV10 and PBEsol the polar cell lies 25% of the way from the pure phase to the monoclinic phase, so its piezoelectric constants can be far from an undistorted one's. In LDA the polar cell would deform if it were wholly free.", "PBEsol": -5.54}]}, {"quantity": "the tetragonal phase's mean static permittivity", "methods_and_checks": ["DFT, for one domain at 0 K, from structures that the learned potential PET-MAD proposed. Each functional has its own relaxations. Against measurements, the static permittivity of stress-free cells in r²SCAN+rVV10 had errors of −31 to +145% (8 values) in HfO2 and its alloys and −11 to +27% (6 values) in ZrO2 and its alloys."], "members": [{"member": "n = 0 (Hf16Zr16O64)", "r²SCAN+rVV10": 60.2, "r²SCAN": 77.3, "PBEsol": 63.4, "LDA": 46.2, "HSE06": 62.9}, {"member": "n = 1 (Zr15Hf14Al2GeO63)", "note": "In every method the tetragonal cell has distorted with the cell's own period, and only 47% of the Hf and Zr that could have eight bonds keep them. That can halve its permittivity.", "r²SCAN+rVV10": 28.2, "r²SCAN": 29.4, "PBEsol": 29.7, "LDA": 27.7, "HSE06": 28.2}, {"member": "n = 2 (Hf13Zr13Al4Ge2O62)", "note": "In every method the tetragonal cell has distorted with the cell's own period, and only 51 to 56% of the Hf and Zr that could have eight bonds keep them. That can halve its permittivity.", "r²SCAN+rVV10": 24.3, "r²SCAN": 25.4, "PBEsol": 26.0, "LDA": 24.3, "HSE06": 25.1}], "agreement": {"margin": 0.5, "all methods": {"on_each_member's_sign": {"agree": 3, "disagree": 0}, "on_each_pair's_order": {"agree": 3, "disagree": 0}}, "r²SCAN against r²SCAN+rVV10": {"on_each_member's_sign": {"agree": 3, "disagree": 0}, "on_each_pair's_order": {"agree": 3, "disagree": 0}, "mean_difference": 6.47, "mean_absolute_difference_as_percent_of_the_mean_size": 17.2, "mean_absolute_difference_in_changes_between_members_as_percent_of_their_mean_size": 44.6}, "PBEsol against r²SCAN+rVV10": {"on_each_member's_sign": {"agree": 3, "disagree": 0}, "on_each_pair's_order": {"agree": 3, "disagree": 0}, "mean_difference": 2.13, "mean_absolute_difference_as_percent_of_the_mean_size": 5.7, "mean_absolute_difference_in_changes_between_members_as_percent_of_their_mean_size": 4.7}, "LDA against r²SCAN+rVV10": {"on_each_member's_sign": {"agree": 3, "disagree": 0}, "on_each_pair's_order": {"agree": 3, "disagree": 0}, "mean_difference": -4.83, "mean_absolute_difference_as_percent_of_the_mean_size": 12.9, "mean_absolute_difference_in_changes_between_members_as_percent_of_their_mean_size": 39.0}, "HSE06 against r²SCAN+rVV10": {"on_each_member's_sign": {"agree": 3, "disagree": 0}, "on_each_pair's_order": {"agree": 3, "disagree": 0}, "mean_difference": 1.17, "mean_absolute_difference_as_percent_of_the_mean_size": 3.1, "mean_absolute_difference_in_changes_between_members_as_percent_of_their_mean_size": 7.5}}}, {"quantity": "the monoclinic phase's mean static permittivity", "methods_and_checks": ["DFT, for one domain at 0 K, from structures that the learned potential PET-MAD proposed. Each functional has its own relaxations. Against measurements, the static permittivity of stress-free cells in r²SCAN+rVV10 had errors of −31 to +145% (8 values) in HfO2 and its alloys and −11 to +27% (6 values) in ZrO2 and its alloys."], "members": [{"member": "n = 0 (Hf16Zr16O64)", "r²SCAN+rVV10": 18.5, "r²SCAN": 18.8, "PBEsol": 19.4, "LDA": 18.5, "HSE06": 18.1}, {"member": "n = 1 (Zr15Hf14Al2GeO63)", "r²SCAN+rVV10": 18.4, "r²SCAN": 18.8, "PBEsol": 19.2, "LDA": 18.2, "HSE06": 18.3}, {"member": "n = 2 (Hf13Zr13Al4Ge2O62)", "r²SCAN+rVV10": 19.0, "r²SCAN": 18.8, "PBEsol": 20.7, "LDA": 18.9, "HSE06": 17.7}], "agreement": {"margin": 0.2, "all methods": {"on_each_member's_sign": {"agree": 3, "disagree": 0}, "on_each_pair's_order": {"agree": 0, "disagree": 2, "too_close_to_tell": 1}}, "r²SCAN against r²SCAN+rVV10": {"on_each_member's_sign": {"agree": 3, "disagree": 0}, "on_each_pair's_order": {"agree": 0, "disagree": 0, "too_close_to_tell": 3}, "mean_difference": 0.167, "mean_absolute_difference_as_percent_of_the_mean_size": 1.6, "mean_absolute_difference_in_changes_between_members_as_percent_of_their_mean_size": 100.0}, "PBEsol against r²SCAN+rVV10": {"on_each_member's_sign": {"agree": 3, "disagree": 0}, "on_each_pair's_order": {"agree": 2, "disagree": 0, "too_close_to_tell": 1}, "mean_difference": 1.13, "mean_absolute_difference_as_percent_of_the_mean_size": 6.1, "mean_absolute_difference_in_changes_between_members_as_percent_of_their_mean_size": 150.0}, "LDA against r²SCAN+rVV10": {"on_each_member's_sign": {"agree": 3, "disagree": 0}, "on_each_pair's_order": {"agree": 2, "disagree": 0, "too_close_to_tell": 1}, "mean_difference": -0.1, "mean_absolute_difference_as_percent_of_the_mean_size": 0.5, "mean_absolute_difference_in_changes_between_members_as_percent_of_their_mean_size": 33.3}, "HSE06 against r²SCAN+rVV10": {"on_each_member's_sign": {"agree": 3, "disagree": 0}, "on_each_pair's_order": {"agree": 0, "disagree": 2, "too_close_to_tell": 1}, "mean_difference": -0.6, "mean_absolute_difference_as_percent_of_the_mean_size": 3.2, "mean_absolute_difference_in_changes_between_members_as_percent_of_their_mean_size": 200.0}}}]}